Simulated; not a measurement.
{"formula": "BeAl6O10", "space_group": "P2_1/c", "property": "relaxed structure and ground state", "method": {"name": "SCAN", "program": "VASP 6.6.1", "in_general": "The crystal is relaxed with density functional theory in VASP, a plane-wave PAW code, using SCAN, a meta-GGA functional, with spin. DFT starts from a learned potential's guess (PET-MAD or PET-OMat) where that lies near the starting structure, and from the starting structure too where the guess goes far. A few collinear magnetic orders are tried wherever a moment survives, and the relaxation keeps the starting symmetry unless such an order lowers it. All this is at 0 K, for perfectly ordered crystals, without zero-point energy, spin–orbit coupling, a Hubbard U or long-range dispersion forces. VASP gives the energies, forces and stresses, and our own optimiser moves the atoms and the cell, with the stress corrected for the finite cutoff."}, "values": {"volume_Å3_per_atom": 8.6, "density_g_per_cm3": 3.76, "formation_energy_eV_per_atom": -3.327, "band_gap_eV": 6.41, "least_direct_gap_eV": 6.41, "magnetic_order": "none"}, "structure": {"cell": {"a": 8.903, "b": 13.788, "c": 9.532, "beta": 90.03}, "sites": [["Be", "4e", 0.1553, 0.1441, 0.1254], ["Be", "4e", 0.3447, 0.6451, 0.3722], ["Al", "4e", 0.0583, 0.1492, 0.4591], ["Al", "4e", 0.1232, 0.6408, 0.5449], ["Al", "4e", 0.1293, 0.5411, 0.2801], ["Al", "4e", 0.1304, 0.7483, 0.294], ["Al", "4e", 0.1402, 0.5422, 0.8068], ["Al", "4e", 0.145, 0.1558, 0.7904], ["Al", "4e", 0.3542, 0.6552, 0.0389], ["Al", "4e", 0.3654, 0.0398, 0.0303], ["Al", "4e", 0.3658, 0.0426, 0.5581], ["Al", "4e", 0.3697, 0.2484, 0.0454], ["Al", "4e", 0.3764, 0.1406, 0.2949], ["Al", "4e", 0.4436, 0.6488, 0.7057], ["O", "4e", 0.0003, 0.059, 0.8522], ["O", "4e", 0.005, 0.7433, 0.6308], ["O", "4e", 0.0075, 0.0495, 0.3625], ["O", "4e", 0.009, 0.6557, 0.8686], ["O", "4e", 0.0198, 0.6463, 0.3763], ["O", "4e", 0.2418, 0.6489, 0.7107], ["O", "4e", 0.245, 0.0558, 0.7095], ["O", "4e", 0.2449, 0.1499, 0.9705], ["O", "4e", 0.2441, 0.2377, 0.2058], ["O", "4e", 0.2488, 0.5557, 0.4473], ["O", "4e", 0.2487, 0.0536, 0.1996], ["O", "4e", 0.2538, 0.6509, 0.2182], ["O", "4e", 0.2553, 0.7385, 0.4543], ["O", "4e", 0.2588, 0.5522, 0.9606], ["O", "4e", 0.26, 0.1498, 0.4609], ["O", "4e", 0.4799, 0.1485, 0.1281], ["O", "4e", 0.4919, 0.1534, 0.6199], ["O", "4e", 0.4939, 0.5495, 0.6085], ["O", "4e", 0.495, 0.2432, 0.3828], ["O", "4e", 0.4978, 0.5592, 0.1049]], "relaxed_in": "SCAN", "starting_structure": "a measured one from the Crystallography Open Database", "before_relaxation": {"space_group": "P2_1/c", "cell": {"a": 8.924, "b": 13.812, "c": 9.548, "beta": 90.03}, "sites": [["Be", "4e", 0.1557, 0.1441, 0.1254], ["Be", "4e", 0.3444, 0.645, 0.3722], ["Al", "4e", 0.0586, 0.1494, 0.4588], ["Al", "4e", 0.1229, 0.6407, 0.5451], ["Al", "4e", 0.1289, 0.5412, 0.2797], ["Al", "4e", 0.1301, 0.7484, 0.2944], ["Al", "4e", 0.1405, 0.542, 0.8074], ["Al", "4e", 0.1456, 0.1559, 0.7904], ["Al", "4e", 0.3535, 0.6554, 0.0389], ["Al", "4e", 0.3653, 0.0397, 0.0301], ["Al", "4e", 0.3657, 0.0426, 0.5586], ["Al", "4e", 0.3702, 0.2484, 0.0456], ["Al", "4e", 0.3768, 0.1405, 0.2951], ["Al", "4e", 0.4433, 0.6489, 0.7055], ["O", "4e", 0.0005, 0.059, 0.852], ["O", "4e", 0.0046, 0.7432, 0.6312], ["O", "4e", 0.008, 0.0497, 0.3624], ["O", "4e", 0.0087, 0.6556, 0.8692], ["O", "4e", 0.02, 0.6464, 0.3767], ["O", "4e", 0.2416, 0.6487, 0.7108], ["O", "4e", 0.245, 0.0557, 0.7097], ["O", "4e", 0.2454, 0.1501, 0.9704], ["O", "4e", 0.2447, 0.2379, 0.206], ["O", "4e", 0.2482, 0.5555, 0.4472], ["O", "4e", 0.2492, 0.0535, 0.1999], ["O", "4e", 0.2531, 0.651, 0.2179], ["O", "4e", 0.2548, 0.7387, 0.4546], ["O", "4e", 0.259, 0.552, 0.961], ["O", "4e", 0.2604, 0.1498, 0.461], ["O", "4e", 0.4797, 0.1485, 0.1285], ["O", "4e", 0.4919, 0.1533, 0.6204], ["O", "4e", 0.4936, 0.5497, 0.608], ["O", "4e", 0.4957, 0.2431, 0.3832], ["O", "4e", 0.4972, 0.5592, 0.1052]]}}, "measured": ["The calculation began from the structure of COD 1531069 (Alimpiev et al., Journal of Crystal Growth, 2002)."], "notes_on_the_results": {"notes": ["Relaxed BeAl₆O₁₀: space group P2_1/c, 136 atoms in the primitive cell, 8.60 Å³ per atom, 3.76 g/cm³", "Neighbours: Be1 and Be2 have 4 O at 1.56 to 1.70 Å [BeO₄ tetrahedron, angles 97 to 122°]. Al1 and Al12 have 4 O at 1.71 to 1.80 Å [AlO₄ tetrahedron, angles 106 to 117°]. Al2, Al3, Al4, Al8, Al10 and Al11 have 6 O at 1.82 to 2.04 Å [AlO₆ octahedron, uneven bonds, angles 79 to 104°]. Al5, Al6, Al7 and Al9 have 6 O at 1.81 to 2.04 Å [AlO₆ octahedron, uneven bonds, angles 77 to 105°]. O1, O2, O4, O17, O19 and O20 have 4 Al at 1.75 to 2.04 Å. O3 and O18 have 3 Al at 1.71 to 1.84 Å. O5, O8, O9, O10, O11, O12, O13 and O16 have 1 Be at 1.56 to 1.70 Å and 3 Al at 1.84 to 2.04 Å. O6 and O15 have 4 Al at 1.80 to 1.98 Å. O7 and O14 have 3 Al at 1.81 to 1.86 Å. The shortest Be–Al distance is 2.49 Å and Al–Al 2.70 Å.", "Formation energy: −3.327 eV per atom, from hcp Be (space group P6_3/mmc), fcc Al (space group Fm-3m) and O₂ molecules.", "Magnetism: no moments survive from a start with parallel spins.", "Band gap (SCAN): 6.41 eV, direct, at Γ. The valence bands are as high at a point near k = (0.13, 0, 0.42), to within 0.01 eV. Here k is in the reciprocal axes of the conventional cell."]}, "run_times": {"this_calculation": ["The learned potential PET-MAD, first guess at the structure, which DFT may not use (136 atoms): 37 s on 4 vCPUs (AMD EPYC).", "VASP, SCAN single point, 2 runs (136 atoms): 30 min (4 k-points, spin-polarised, light settings) and 61 min (24 k-points) on 16 vCPUs (AMD EPYC).", "The learned potential PET-OMat, finite-difference Hessian to precondition DFT's relaxation (136 atoms): 85 s on 4 vCPUs (AMD EPYC).", "VASP, SCAN relaxation (136 atoms, 4 k-points, 3 steps): 26 min on 32 vCPUs (Intel Xeon).", "VASP, SCAN single point with band energies, unfinished (136 atoms, 8 k-points): 6.0 h on 16 vCPUs (AMD EPYC).", "VASP, SCAN single point with band energies (136 atoms, 24 k-points, bands at 70 k-points): 2.2 h on 32 vCPUs (AMD EPYC).", "Together these used 206 vCPU-hours."]}}